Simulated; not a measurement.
{"formula": "Sr5SnSe6", "space_group": "C2/m", "property": "phonon spectrum", "method": {"name": "harmonic phonons by finite displacements in r²SCAN+rVV10", "program": "The DFT code for the forces and phonopy 4.13 for the interpolation, with our own scripts for the force constants and sums", "known_error": "In our tests of r²SCAN on insulators without moments, the highest optical frequency at Γ, without any longitudinal shift, was typically 1.3% from the measured one (91 crystals) and the entropy at 298 K 1.2% (62), with nine in ten within about 6 and 4%, but one soft polar mode was 30% too low."}, "notes": ["The force constants are from frozen waves at 6 distinct wavevectors, on a superlattice that is at least 15 Å across.", "The LO–TO splitting is from Born charges and ε∞ found by perturbation theory with r²SCAN.", "The optical frequencies at Γ are without the shift of the longitudinal modes.", "The sums over the modes are given whether or not the crystal survives to each temperature, and leave out anharmonicity and thermal expansion.", "An instability between the calculated wavevectors could be missed, as could a weak one to a uniform strain.", "The Debye temperature is that of a Debye spectrum with the same mean frequency, and can lie far from the usual one, which rests on the sound waves.", "The dispersion's lines are in the reciprocal axes of the conventional cell, and run from Γ up to the wave that doubles the primitive cell. A point with * is interpolated, which is least sure for the lowest branches, and can make a real mode imaginary. At ζ = 0 the longitudinal modes have their shift for that direction.", "Wavevectors q are in the reciprocal axes of the conventional cell. After ≡ comes the shortest equivalent one.", "The values leave out spin–orbit coupling.", "The remaining notes are on the crystal's structure and ground state.", "The gap in r²SCAN+rVV10 is typically 20 to 30% too narrow, by our tests."], "values": {"has_imaginary_modes": false, "highest_frequency_cm-1": 202, "optical_frequencies_at_gamma_cm-1": [58, 63, 67, 85, 90, 90, 92, 93, 94, 96, 97, 113, 115, 116, 116, 123, 125, 127, 127, 128, 131, 134, 141, 144, 149, 150, 151, 151, 153, 153, 154, 156, 165], "highest_longitudinal_frequency_at_gamma_cm-1": 202, "frequencies_at_zone_boundary_cm-1": {"q = (1, 0, 0) ≡ (0, 1, 0)": [49, 50, 51, 62, 63, 65, 75, 77, 90, 92, 92, 94, 94, 99, 99, 101, 115, 116, 117, 117, 127, 128, 128, 131, 134, 141, 146, 149, 153, 153, 154, 154, 156, 166, 183, 184], "q = (0, 0, 1/2)": [51, 54, 64, 64, 73, 77, 80, 86, 89, 90, 90, 92, 93, 94, 97, 100, 104, 123, 124, 124, 126, 127, 128, 135, 137, 139, 144, 146, 147, 148, 151, 153, 154, 156, 190, 195], "q = (1/2, 1/2, 0)": [52, 53, 54, 62, 67, 72, 79, 82, 82, 83, 90, 96, 99, 101, 106, 107, 112, 113, 113, 116, 121, 128, 138, 140, 141, 144, 146, 147, 148, 149, 149, 154, 158, 158, 180, 182], "q = (1/2, 1/2, 1/2)": [54, 56, 60, 62, 64, 66, 68, 69, 71, 72, 80, 94, 99, 103, 110, 113, 114, 115, 120, 121, 122, 125, 134, 138, 142, 144, 147, 148, 151, 152, 152, 155, 157, 165, 172, 175], "q = (1, 0, 1/2) ≡ (0, 1, 1/2)": [56, 56, 60, 62, 62, 66, 74, 80, 80, 80, 82, 88, 91, 96, 102, 114, 115, 124, 125, 126, 128, 128, 136, 138, 140, 141, 145, 145, 148, 149, 156, 158, 161, 164, 165, 167]}, "dispersion_cm-1": {"(ζ, 0, 0)": {"ζ = 0": [0, 0, 0, 62, 67, 74, 85, 90, 91, 92, 93, 94, 97, 99, 113, 116, 116, 120, 123, 125, 127, 128, 128, 131, 134, 143, 143, 149, 151, 151, 153, 153, 154, 156, 165, 202], "ζ = 1/2*": [51, 54, 62, 64, 69, 72, 74, 79, 85, 87, 88, 90, 91, 96, 99, 104, 113, 124, 125, 125, 127, 129, 131, 136, 139, 140, 144, 145, 147, 152, 152, 154, 158, 161, 166, 192], "ζ = 1": [49, 50, 51, 62, 63, 65, 75, 77, 90, 92, 92, 94, 94, 99, 99, 101, 115, 116, 117, 117, 127, 128, 128, 131, 134, 141, 146, 149, 153, 153, 154, 154, 156, 166, 183, 184]}, "(0, ζ, 0)": {"ζ = 0": [0, 0, 0, 58, 63, 78, 85, 90, 92, 93, 93, 94, 96, 97, 115, 116, 116, 120, 124, 125, 127, 127, 128, 131, 136, 141, 143, 150, 151, 151, 153, 153, 154, 156, 165, 202], "ζ = 1/2*": [26, 38, 51, 60, 63, 71, 74, 76, 86, 88, 88, 98, 99, 101, 109, 110, 113, 118, 119, 125, 126, 129, 132, 132, 134, 144, 146, 149, 152, 153, 155, 155, 159, 159, 160, 197], "ζ = 1": [49, 50, 51, 62, 63, 65, 75, 77, 90, 92, 92, 94, 94, 99, 99, 101, 115, 116, 117, 117, 127, 128, 128, 131, 134, 141, 146, 149, 153, 153, 154, 154, 156, 166, 183, 184]}, "(0, 0, ζ)": {"ζ = 0": [0, 0, 0, 60, 67, 74, 85, 90, 91, 92, 93, 95, 97, 103, 113, 116, 116, 116, 123, 125, 127, 128, 129, 131, 134, 143, 145, 149, 150, 151, 153, 153, 154, 156, 165, 202], "ζ = 1/4*": [32, 32, 46, 64, 64, 75, 86, 87, 89, 90, 92, 93, 96, 101, 101, 105, 121, 123, 124, 125, 126, 128, 130, 132, 133, 136, 142, 148, 148, 148, 151, 153, 154, 155, 180, 200], "ζ = 1/2": [51, 54, 64, 64, 73, 77, 80, 86, 89, 90, 90, 92, 93, 94, 97, 100, 104, 123, 124, 124, 126, 127, 128, 135, 137, 139, 144, 146, 147, 148, 151, 153, 154, 156, 190, 195]}}, "density_of_states": {"bin_width_cm-1": 20, "percent_of_modes": [0, 1, 6, 15, 15, 15, 17, 24, 5, 2, 0]}, "mean_frequency_cm-1": 114, "mean_frequency_by_element_cm-1": {"Sr": 117, "Sn": 73, "Se": 119}, "debye_temperature_of_the_mean_frequency_K": 219, "widest_gap_cm-1": 0, "zero_point_energy_meV_per_atom": 21.2, "vibrational_free_energy_meV_per_atom": {"50 K": 20, "100 K": 14, "200 K": -12, "298 K": -50, "600 K": -210, "1000 K": -483}, "vibrational_entropy_J_per_K_mol_atoms": {"50 K": 5.9, "100 K": 17.0, "200 K": 32.2, "298 K": 41.8, "600 K": 59.0, "1000 K": 71.6}, "isochoric_heat_capacity_J_per_K_mol_atoms": {"50 K": 11.5, "100 K": 19.8, "200 K": 23.5, "298 K": 24.3, "600 K": 24.8, "1000 K": 24.9}, "isochoric_specific_heat_at_298_K_J_per_g_K": 0.282, "mean_on_site_force_constant_N_per_m": {"Sr": 77, "Sn": 44, "Se": 71}, "rms_displacement_along_one_axis_at_298_K_Å": {"Sr": 0.1, "Sn": 0.126, "Se": 0.101}, "rms_displacement_along_one_axis_at_0_K_Å": {"Sr": 0.043, "Sn": 0.047, "Se": 0.045}, "rms_displacement_by_axis_at_298_K_Å": {"Sr": {"a": 0.1, "b": 0.1, "c": 0.1}, "Sn": {"a": 0.125, "b": 0.126, "c": 0.126}, "Se": {"a": 0.101, "b": 0.101, "c": 0.102}}}, "structure": {"cell": {"a": 7.608, "b": 13.177, "c": 7.607, "beta": 109.46}, "sites": [["Sr", "2a", 0, 0, 0], ["Sr", "4g", 0, 0.3343, 0], ["Sr", "4h", 0, 0.1669, 0.5], ["Sn", "2d", 0, 0.5, 0.5], ["Se", "4i", 0.2522, 0, 0.7477], ["Se", "8j", 0.2479, 0.3349, 0.7483]], "relaxed_in": "r²SCAN+rVV10", "starting_structure": "a calculated one from the Alexandria database"}, "ground_state": {"method": "r²SCAN+rVV10", "program": "dft", "energy_above_hull_meV_per_atom": 24, "magnetic_order": "none"}, "notes_on_the_results": {"notes": ["The zone's boundary is listed only where a wave doubles the cell. The softest mode there has 62% of its kinetic energy on Sn, 20% on Sr and 17% on Se. Sn moves furthest.", "The spectrum has no gap wider than 6 cm⁻¹."]}, "run_times": {"this_property": ["r²SCAN+rVV10 single point (12 atoms, 4×4×4 k-mesh): 25 s on 4 vCPUs (AMD EPYC).", "r²SCAN+rVV10 single point, 98 runs: from 9 s (12 atoms, 4×4×4 k-mesh) to 31 s (24 atoms, 32 k-points) on 16 vCPUs, summing to 32 min.", "r²SCAN DFPT permittivity and Born charges with their ground state (12 atoms, 36 k-points, further k-points of its own for the field's response): 20 s on 16 vCPUs (AMD EPYC).", "phonopy, phonon spectrum and thermal properties from given force constants (12 atoms): 7 s on 4 vCPUs (Intel Xeon).", "phonopy, phonon density of states from given force constants (12 atoms): 3 s on 4 vCPUs (Intel Xeon).", "phonopy, phonon dispersion from given force constants (12 atoms): 1 s on 4 vCPUs (Intel Xeon).", "Together these used 8.6 vCPU-hours."]}}